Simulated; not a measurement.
{"subject": "A step of wet etching: the Si–N bond of SiH₂(NH₂)–NHSiH₃, attacked in water by HF, with 3 further water molecules", "context": "The cluster is a free molecule that stands for one site of hydrogen-rich nitride or polysilazane, with no lattice to hold it. The etchant is met in dilute HF. Clusters and etchants are crossed systematically, so this needn't be a workable etch, and one step's rate isn't a film's etch rate.", "cluster_smiles": "N[SiH2:1][NH:2][SiH3]", "etchant_smiles": "[FH:3]", "numbered_atoms": "1 is the centre, 2 leaves it, and 3 or an atom like it attacks. Protons on N, O, S and halogens are free to move, so the names are of the starting forms.", "total_charge": 0, "method": {"search": "A learned potential (OrbMol-v2), with a correction for the solvent that we fitted to DFT, searched at random for the complexes, intermediates and saddles, with protons passing directly or by way of the other molecules. It kept only paths on which the named etchant breaks the named bond, though a water may bind the centre too, and which leave the cluster's other bonds whole. So an attack by another of the molecules, on another bond or on a capping group may be faster. Most of that search ran on a quicker network that we taught to copy the potential, which then refined the lowest. All structures are closed shells, so no path by way of radicals, or of the solid's own electrons and holes, was searched.", "structures_and_vibrations": "B3LYP-D4 in PySCF, in a C-PCM continuum of water with SMD's radii (but at least 2 Å for metals), then converged the lowest candidates, followed each saddle downhill to both its ends by relaxations in short steps, and gave the vibrations, by differences of its forces. Its basis is def2-SVP on H to F, and def2-TZVP on heavier atoms without the main groups' f functions, with diffuse functions on N, chalcogens and halogens. Every structure, vibration and energy here is from DFT or beyond. ", "energies": "Final energies are single points by PySCF, in the def2-TZVPD basis with density fitting, in SMD's continuum of water at 25 °C, with SMD18's radii for Br and I and at least 2 Å for each metal. Elements past Kr have def2's scalar-relativistic core potentials, and there is no other relativity, no spin–orbit coupling and no counterpoise correction. The second continuum is C-PCM, with 1.2 times the van der Waals radii (1.32 Å for H, and at least 2.4 Å for metals) and no surface tensions. The values in a vacuum are on the same structures. There most ions with two or more negative charges don't bind their last electrons, which only the basis holds in. CCSD(T) is a composite estimate of its basis limit in a vacuum, with ωB97M-V's solvation energy added: Hartree–Fock in quadruple zeta, MP2's correlation extrapolated from triple and quadruple zeta (both by PySCF), and Psi4's DLPNO-CCSD(T) less its local MP2 in triple zeta, with its normal cut-offs, but for a tight one on pairs and looser ones on triples. The bases are jun-cc-pV(n+d)Z for H, B to F and Al to Cl, cc-pwCVnZ for the d block, and aug-cc-pwCVnZ less its highest diffuse shell for the heavier p block, with core potentials from Cu on. The d block's outer cores and the heavier p block's d shells are correlated, and other cores are frozen. On 14 small reactions of ours, the local approximation was 0.014 eV (0.6% of their mean size) from canonical CCSD(T) on average, and at most 0.04 eV (3%), and bound every complex a little too weakly.", "charges_and_bond_orders": "Charges, Wiberg's bond orders (both in intrinsic atomic orbitals) and frontier levels are ωB97M-V's in SMD. Atoms are numbered by their lines in that point's own structure, and angles are in degrees.", "free_energies": "A free energy adds to each method's energy the zero-point and thermal terms of a rigid rotor and harmonic oscillator, with Grimme's free-rotor entropy for soft modes, at 1 mol/L. Each state is the lowest arrangement that was found for it, with no symmetry number or entropy of conformers, so values are for one bond. Changes of conformer and of hydrogen bonds, the moves of protons away from an intermediate's centre or within the reactants' and products' complexes, and a metal's uptake of water are all taken to be fast.", "barriers_and_rates": "The barrier is the largest rise in free energy along the path, from the separate reactants, their complex, or any intermediate that is reached before that rise's top. B3LYP-D4, with estimated thermal terms, judges which minima off the path are so reached. But where such a minimum seemed deep enough to raise the barrier, and its way in lay within about 30 kJ/mol of that top, ωB97M-V at 25 °C settles it for all methods. Every method's barrier is along the path that is lowest by ωB97M-V, which needn't be its own lowest. Rates are Eyring's, with no tunnelling or recrossing. The continuum is that of pure water at 25 °C at every temperature, which is a rough stand-in for a hot or concentrated bath, and its own entropy is counted in the energy. Bringing molecules together costs a gas's entropy here, so a barrier from the separate reactants probably grows too fast with temperature, by roughly 15 kJ/mol in 100 K, and these rates give no reliable activation energy."}, "known_errors": "These calculations missed their check against measurements, in every method. On 31 measured rates of molecules in water, ωB97M-V's barriers are 13 kJ/mol (17%) off on average, which is over a hundredfold in rate. It orders 49 of 53 clearly different pairs of molecules' rates rightly, but its differences are about as far off as the measured ones are large. Against 19 etch rates of Si, Ge and their compounds, each taken as one site's barrier, it's 27 kJ/mol (30%) off, and orders only 16 of 21 clear pairs rightly, so it doesn't predict selectivities. Its 22 activation energies are 30 kJ/mol (51%) too low on average. No molecule tested an oxidation, fluoride's attack on Si, or any bond of Si or Ge but Si–O, and nothing tested HfO₂, ZrO₂, a low-k film or any III–V compound but AlN. For Si–N bonds, ωB97M-V's barriers are 38 kJ/mol (40%) too low on average against six etch rates of silicon nitride, and they wrongly make it faster than silica in dilute HF. In our own tests, three new searches in place of the one, with an earlier and less thorough way of following them up, moved 102 barriers by 4 kJ/mol (6%) on average, 13 of them by over 10, and by at most 26. Converging and vibrating the structures again in a triple-zeta basis on every atom moved 21 smaller cases' barriers by 1.2 kJ/mol (1.4%) on average, and by at most 4. The forces leave out the grid's response. Adding it, on a finer grid, moved 34 structures' free energies by 0.3 kJ/mol on average (0.4% of a typical barrier), and by at most 3.", "separate_reactants": {"about": "The zero of every level is the cluster alone at 1 mol/L, and the etchant together with its waters at 1 mol/L, each in the continuum.", "cluster": {"centre": "Si2", "centre's_charge": 1.26, "centre's_neighbours": [{"atoms": "Si2–N3", "group": "NH(Si), which leaves", "length_ang": 1.726, "bond_order": 0.8, "charge": -1.2, "hydrogen_bonds_accepted": 0}, {"atoms": "Si2–N1", "group": "NH₂", "length_ang": 1.717, "bond_order": 0.84, "charge": -1.05, "hydrogen_bonds_accepted": 0, "angle_from_the_leaving_atom": 109}, {"atoms": "Si2–H7", "group": "H", "length_ang": 1.489, "bond_order": 0.87, "charge": -0.21, "angle_from_the_leaving_atom": 105}, {"atoms": "Si2–H8", "group": "H", "length_ang": 1.487, "bond_order": 0.88, "charge": -0.21, "angle_from_the_leaving_atom": 114}], "highest_filled_eV": -9.531, "lowest_empty_eV": 1.018}, "etchant_with_its_waters": {"molecules": "HF + 3 H₂O", "highest_filled_eV": -11.694}}, "mechanism": "associative: the centre takes a new group, and the bond breaks afterwards", "lowest_path_found": [{"point": "the reactants' complex", "molecules": "Si₂H₉N₂⁺ + F⁻ + 3 H₂O", "free_energy_at_25_C_kJ_per_mol": {"ωB97M-V": 10.9, "PBE0-D3(BJ)": 5.8, "r²SCAN-D4": 6.5, "LC-ωPBE-D3(BJ)": 6.6, "CCSD(T)": 14.9, "ωB97M-V in C-PCM": 15.9}, "energy_without_thermal_terms_by_ωB97M-V_kJ_per_mol": -49.9, "centre": "Si2", "centre's_charge": 1.25, "centre's_neighbours": [{"atoms": "Si2–N3", "group": "NH(Si), which leaves", "length_ang": 1.697, "bond_order": 0.9, "charge": -1.19, "hydrogen_bonds_accepted": 0}, {"atoms": "Si2–N1", "group": "NH₃", "length_ang": 1.828, "bond_order": 0.61, "charge": -0.82, "hydrogen_bonds_accepted": 0, "angle_from_the_leaving_atom": 109}, {"atoms": "Si2–H11", "group": "H", "length_ang": 1.473, "bond_order": 0.93, "charge": -0.15, "angle_from_the_leaving_atom": 112}, {"atoms": "Si2–H12", "group": "H", "length_ang": 1.475, "bond_order": 0.92, "charge": -0.15, "angle_from_the_leaving_atom": 113}]}, {"point": "saddle 1", "what": "Between the two ends of its descents, Si2–F5 forms.", "unstable_mode_per_cm": "85i", "that_mode_mostly_changes": ["Si2–F5"], "free_energy_at_25_C_kJ_per_mol": {"ωB97M-V": 16.2, "PBE0-D3(BJ)": 19.0, "r²SCAN-D4": 14.6, "LC-ωPBE-D3(BJ)": 15.2, "CCSD(T)": 22.0, "ωB97M-V in C-PCM": 26.9}, "energy_without_thermal_terms_by_ωB97M-V_kJ_per_mol": -45.6, "centre": "Si2", "centre's_charge": 1.26, "centre's_neighbours": [{"atoms": "Si2–N3", "group": "NH(Si), which leaves", "length_ang": 1.699, "bond_order": 0.89, "charge": -1.17, "hydrogen_bonds_accepted": 0}, {"atoms": "Si2–N1", "group": "NH₃", "length_ang": 1.841, "bond_order": 0.59, "charge": -0.79, "hydrogen_bonds_accepted": 0, "angle_from_the_leaving_atom": 113}, {"atoms": "Si2–F5", "group": "F", "length_ang": 2.728, "bond_order": 0.06, "charge": -0.69, "hydrogen_bonds_accepted": 2, "angle_from_the_leaving_atom": 76}, {"atoms": "Si2–H11", "group": "H", "length_ang": 1.47, "bond_order": 0.91, "charge": -0.16, "angle_from_the_leaving_atom": 117}, {"atoms": "Si2–H12", "group": "H", "length_ang": 1.479, "bond_order": 0.91, "charge": -0.17, "angle_from_the_leaving_atom": 108}]}, {"point": "intermediate 1", "what": "an adduct", "molecules": "Si₂H₉N₂F + 3 H₂O", "free_energy_at_25_C_kJ_per_mol": {"ωB97M-V": -43.5, "PBE0-D3(BJ)": -39.4, "r²SCAN-D4": -43.2, "LC-ωPBE-D3(BJ)": -42.0, "CCSD(T)": -42.1, "ωB97M-V in C-PCM": -39.5}, "energy_without_thermal_terms_by_ωB97M-V_kJ_per_mol": -111.7, "centre": "Si2", "centre's_charge": 1.31, "centre's_neighbours": [{"atoms": "Si2–N3", "group": "NH(Si), which leaves", "length_ang": 1.751, "bond_order": 0.75, "charge": -1.17, "hydrogen_bonds_accepted": 1}, {"atoms": "Si2–N1", "group": "NH₃", "length_ang": 2.042, "bond_order": 0.41, "charge": -0.77, "hydrogen_bonds_accepted": 0, "angle_from_the_leaving_atom": 90}, {"atoms": "Si2–F5", "group": "F", "length_ang": 1.731, "bond_order": 0.46, "charge": -0.66, "hydrogen_bonds_accepted": 0, "angle_from_the_leaving_atom": 92}, {"atoms": "Si2–H11", "group": "H", "length_ang": 1.485, "bond_order": 0.86, "charge": -0.22, "angle_from_the_leaving_atom": 121}, {"atoms": "Si2–H12", "group": "H", "length_ang": 1.484, "bond_order": 0.86, "charge": -0.22, "angle_from_the_leaving_atom": 120}]}, {"point": "saddle 2", "what": "Between the two ends of its descents, Si2–O8 forms, H13 moves from O7 to N3 and H21 moves from O8 to O7.", "unstable_mode_per_cm": "1077i", "that_mode_mostly_changes": ["O7–H13", "N3–H13"], "free_energy_at_25_C_kJ_per_mol": {"ωB97M-V": 21.6, "PBE0-D3(BJ)": 16.6, "r²SCAN-D4": 6.3, "LC-ωPBE-D3(BJ)": 16.4, "CCSD(T)": 28.6, "ωB97M-V in C-PCM": 23.6}, "energy_without_thermal_terms_by_ωB97M-V_kJ_per_mol": -40.6, "centre": "Si2", "centre's_charge": 1.32, "centre's_neighbours": [{"atoms": "Si2–N3", "group": "NH₂(Si), which leaves", "length_ang": 1.912, "bond_order": 0.52, "charge": -1.05, "hydrogen_bonds_accepted": 0}, {"atoms": "Si2–N1", "group": "NH₃", "length_ang": 2.016, "bond_order": 0.41, "charge": -0.76, "hydrogen_bonds_accepted": 0, "angle_from_the_leaving_atom": 176}, {"atoms": "Si2–F5", "group": "F", "length_ang": 1.7, "bond_order": 0.5, "charge": -0.65, "hydrogen_bonds_accepted": 0, "angle_from_the_leaving_atom": 95}, {"atoms": "Si2–O8", "group": "OH₂", "length_ang": 2.069, "bond_order": 0.32, "charge": -0.73, "hydrogen_bonds_accepted": 0, "angle_from_the_leaving_atom": 90}, {"atoms": "Si2–H11", "group": "H", "length_ang": 1.498, "bond_order": 0.76, "charge": -0.27, "angle_from_the_leaving_atom": 93}, {"atoms": "Si2–H12", "group": "H", "length_ang": 1.492, "bond_order": 0.79, "charge": -0.26, "angle_from_the_leaving_atom": 92}], "other_changing_bonds": [{"atoms": "N3–H13", "length_ang": 1.276, "bond_order": 0.45}, {"atoms": "O7–H13", "length_ang": 1.243, "bond_order": 0.41}, {"atoms": "O7–H21", "length_ang": 1.552, "bond_order": 0.19}, {"atoms": "O8–H21", "length_ang": 1.026, "bond_order": 0.65}], "other_imaginary_modes_counted_as_real_per_cm": ["40i"]}, {"point": "intermediate 2", "what": "an adduct", "molecules": "Si₂H₁₁N₂OF + 2 H₂O", "free_energy_at_25_C_kJ_per_mol": {"ωB97M-V": -46.0, "PBE0-D3(BJ)": -40.3, "r²SCAN-D4": -47.1, "LC-ωPBE-D3(BJ)": -47.5, "CCSD(T)": -41.8, "ωB97M-V in C-PCM": -43.1}, "energy_without_thermal_terms_by_ωB97M-V_kJ_per_mol": -118.0, "centre": "Si2", "centre's_charge": 1.33, "centre's_neighbours": [{"atoms": "Si2–N3", "group": "NH₂(Si), which leaves", "length_ang": 2.046, "bond_order": 0.39, "charge": -0.93, "hydrogen_bonds_accepted": 0}, {"atoms": "Si2–N1", "group": "NH₃", "length_ang": 1.99, "bond_order": 0.43, "charge": -0.75, "hydrogen_bonds_accepted": 0, "angle_from_the_leaving_atom": 177}, {"atoms": "Si2–F5", "group": "F", "length_ang": 1.743, "bond_order": 0.45, "charge": -0.68, "hydrogen_bonds_accepted": 0, "angle_from_the_leaving_atom": 88}, {"atoms": "Si2–O7", "group": "OH", "length_ang": 1.8, "bond_order": 0.52, "charge": -0.86, "hydrogen_bonds_accepted": 2, "angle_from_the_leaving_atom": 91}, {"atoms": "Si2–H11", "group": "H", "length_ang": 1.509, "bond_order": 0.74, "charge": -0.29, "angle_from_the_leaving_atom": 90}, {"atoms": "Si2–H12", "group": "H", "length_ang": 1.501, "bond_order": 0.77, "charge": -0.28, "angle_from_the_leaving_atom": 89}]}, {"point": "saddle 3", "what": "Between the two ends of its descents, Si2–N3 breaks.", "unstable_mode_per_cm": "86i", "that_mode_mostly_changes": ["Si2–N3"], "free_energy_at_25_C_kJ_per_mol": {"ωB97M-V": -46.6, "PBE0-D3(BJ)": -39.0, "r²SCAN-D4": -45.7, "LC-ωPBE-D3(BJ)": -45.9, "CCSD(T)": -42.4, "ωB97M-V in C-PCM": -39.1}, "energy_without_thermal_terms_by_ωB97M-V_kJ_per_mol": -109.2, "note": "By ωB97M-V, with the thermal terms, it lies under a neighbouring minimum, and so is no barrier from that side.", "centre": "Si2", "centre's_charge": 1.36, "centre's_neighbours": [{"atoms": "Si2–N3", "group": "NH₂(Si), which leaves", "length_ang": 2.468, "bond_order": 0.2, "charge": -0.98, "hydrogen_bonds_accepted": 0}, {"atoms": "Si2–N1", "group": "NH₃", "length_ang": 2.025, "bond_order": 0.41, "charge": -0.76, "hydrogen_bonds_accepted": 0, "angle_from_the_leaving_atom": 88}, {"atoms": "Si2–F5", "group": "F", "length_ang": 1.715, "bond_order": 0.48, "charge": -0.66, "hydrogen_bonds_accepted": 0, "angle_from_the_leaving_atom": 88}, {"atoms": "Si2–O7", "group": "OH", "length_ang": 1.735, "bond_order": 0.59, "charge": -0.87, "hydrogen_bonds_accepted": 2, "angle_from_the_leaving_atom": 176}, {"atoms": "Si2–H11", "group": "H", "length_ang": 1.484, "bond_order": 0.81, "charge": -0.26, "angle_from_the_leaving_atom": 76}, {"atoms": "Si2–H12", "group": "H", "length_ang": 1.485, "bond_order": 0.8, "charge": -0.26, "angle_from_the_leaving_atom": 78}]}, {"point": "the products' complex", "molecules": "SiH₆NOF + SiH₅N + 2 H₂O", "free_energy_at_25_C_kJ_per_mol": {"ωB97M-V": -71.0, "PBE0-D3(BJ)": -67.3, "r²SCAN-D4": -73.8, "LC-ωPBE-D3(BJ)": -69.0, "CCSD(T)": -69.2, "ωB97M-V in C-PCM": -71.2}, "energy_without_thermal_terms_by_ωB97M-V_kJ_per_mol": -136.8, "centre": "Si2", "centre's_charge": 1.38, "centre's_neighbours": [{"atoms": "Si2–N3", "group": "NH₂(Si), which leaves", "length_ang": 3.978, "bond_order": 0, "charge": -1.01, "hydrogen_bonds_accepted": 1}, {"atoms": "Si2–N1", "group": "NH₃", "length_ang": 2.044, "bond_order": 0.4, "charge": -0.77, "hydrogen_bonds_accepted": 0}, {"atoms": "Si2–F5", "group": "F", "length_ang": 1.716, "bond_order": 0.49, "charge": -0.67, "hydrogen_bonds_accepted": 0}, {"atoms": "Si2–O7", "group": "OH", "length_ang": 1.668, "bond_order": 0.72, "charge": -0.93, "hydrogen_bonds_accepted": 1}, {"atoms": "Si2–H11", "group": "H", "length_ang": 1.484, "bond_order": 0.84, "charge": -0.24}, {"atoms": "Si2–H12", "group": "H", "length_ang": 1.484, "bond_order": 0.85, "charge": -0.23}]}], "another_path": {"mechanism": "associative: the centre takes a new group, and the bond breaks afterwards", "points": ["the reactants' complex", {"point": "saddle 4", "what": "Between the two ends of its descents, Si2–O7 forms.", "unstable_mode_per_cm": "49i", "that_mode_mostly_changes": ["Si2–O7"], "free_energy_at_25_C_kJ_per_mol": {"ωB97M-V": 32.4, "PBE0-D3(BJ)": 31.9, "r²SCAN-D4": 29.9, "LC-ωPBE-D3(BJ)": 29.0, "CCSD(T)": 40.3, "ωB97M-V in C-PCM": 36.8}, "energy_without_thermal_terms_by_ωB97M-V_kJ_per_mol": -30.4, "centre": "Si2", "centre's_charge": 1.23, "centre's_neighbours": [{"atoms": "Si2–N3", "group": "NH(Si), which leaves", "length_ang": 1.7, "bond_order": 0.86, "charge": -1.2, "hydrogen_bonds_accepted": 0}, {"atoms": "Si2–N1", "group": "NH₃", "length_ang": 1.867, "bond_order": 0.57, "charge": -0.78, "hydrogen_bonds_accepted": 0, "angle_from_the_leaving_atom": 104}, {"atoms": "Si2–O7", "group": "OH₂", "length_ang": 2.782, "bond_order": 0.09, "charge": -0.82, "hydrogen_bonds_accepted": 0, "angle_from_the_leaving_atom": 82}, {"atoms": "Si2–H11", "group": "H", "length_ang": 1.466, "bond_order": 0.93, "charge": -0.14, "angle_from_the_leaving_atom": 115}, {"atoms": "Si2–H12", "group": "H", "length_ang": 1.474, "bond_order": 0.9, "charge": -0.16, "angle_from_the_leaving_atom": 118}]}, {"point": "intermediate 3", "what": "an adduct", "molecules": "Si₂H₁₁N₂O⁺ + F⁻ + 2 H₂O", "free_energy_at_25_C_kJ_per_mol": {"ωB97M-V": -9.6, "PBE0-D3(BJ)": -12.1, "r²SCAN-D4": -16.5, "LC-ωPBE-D3(BJ)": -14.1, "CCSD(T)": -4.9, "ωB97M-V in C-PCM": -10.9}, "energy_without_thermal_terms_by_ωB97M-V_kJ_per_mol": -70.2, "centre": "Si2", "centre's_charge": 1.27, "centre's_neighbours": [{"atoms": "Si2–N3", "group": "NH(Si), which leaves", "length_ang": 1.734, "bond_order": 0.79, "charge": -1.18, "hydrogen_bonds_accepted": 0}, {"atoms": "Si2–N1", "group": "NH₃", "length_ang": 2.04, "bond_order": 0.41, "charge": -0.77, "hydrogen_bonds_accepted": 0, "angle_from_the_leaving_atom": 90}, {"atoms": "Si2–O7", "group": "OH₂", "length_ang": 1.827, "bond_order": 0.47, "charge": -0.76, "hydrogen_bonds_accepted": 0, "angle_from_the_leaving_atom": 92}, {"atoms": "Si2–H11", "group": "H", "length_ang": 1.483, "bond_order": 0.86, "charge": -0.22, "angle_from_the_leaving_atom": 121}, {"atoms": "Si2–H12", "group": "H", "length_ang": 1.482, "bond_order": 0.86, "charge": -0.22, "angle_from_the_leaving_atom": 121}]}, {"point": "saddle 5", "what": "Between the two ends of its descents, H18 moves from O7 to O6, H19 moves from O6 to O8 and H20 moves from O8 to F5.", "unstable_mode_per_cm": "662i", "that_mode_mostly_changes": ["O8–H19", "O6–H19"], "free_energy_at_25_C_kJ_per_mol": {"ωB97M-V": 24.7, "PBE0-D3(BJ)": 16.0, "r²SCAN-D4": 6.9, "LC-ωPBE-D3(BJ)": 17.4, "CCSD(T)": 34.7, "ωB97M-V in C-PCM": 28.0}, "energy_without_thermal_terms_by_ωB97M-V_kJ_per_mol": -34.6, "centre": "Si2", "centre's_charge": 1.28, "centre's_neighbours": [{"atoms": "Si2–N3", "group": "NH(Si), which leaves", "length_ang": 1.739, "bond_order": 0.77, "charge": -1.18, "hydrogen_bonds_accepted": 0}, {"atoms": "Si2–N1", "group": "NH₃", "length_ang": 2.119, "bond_order": 0.36, "charge": -0.77, "hydrogen_bonds_accepted": 0, "angle_from_the_leaving_atom": 88}, {"atoms": "Si2–O7", "group": "OH", "length_ang": 1.758, "bond_order": 0.55, "charge": -0.87, "hydrogen_bonds_accepted": 1, "angle_from_the_leaving_atom": 92}, {"atoms": "Si2–H11", "group": "H", "length_ang": 1.488, "bond_order": 0.85, "charge": -0.23, "angle_from_the_leaving_atom": 122}, {"atoms": "Si2–H12", "group": "H", "length_ang": 1.488, "bond_order": 0.85, "charge": -0.23, "angle_from_the_leaving_atom": 120}], "other_changing_bonds": [{"atoms": "F5–H20", "length_ang": 1.365, "bond_order": 0.24}, {"atoms": "O6–H18", "length_ang": 1.065, "bond_order": 0.59}, {"atoms": "O6–H19", "length_ang": 1.162, "bond_order": 0.47}, {"atoms": "O7–H18", "length_ang": 1.431, "bond_order": 0.25}, {"atoms": "O8–H19", "length_ang": 1.266, "bond_order": 0.37}, {"atoms": "O8–H20", "length_ang": 1.062, "bond_order": 0.6}]}, {"point": "intermediate 4", "what": "an adduct", "molecules": "Si₂H₁₀N₂O + HF + 2 H₂O", "free_energy_at_25_C_kJ_per_mol": {"ωB97M-V": -11.0, "PBE0-D3(BJ)": -12.6, "r²SCAN-D4": -14.6, "LC-ωPBE-D3(BJ)": -15.6, "CCSD(T)": -7.9, "ωB97M-V in C-PCM": -8.9}, "energy_without_thermal_terms_by_ωB97M-V_kJ_per_mol": -72.1, "centre": "Si2", "centre's_charge": 1.26, "centre's_neighbours": [{"atoms": "Si2–N3", "group": "NH(Si), which leaves", "length_ang": 1.747, "bond_order": 0.76, "charge": -1.17, "hydrogen_bonds_accepted": 1}, {"atoms": "Si2–N1", "group": "NH₃", "length_ang": 2.049, "bond_order": 0.41, "charge": -0.77, "hydrogen_bonds_accepted": 0, "angle_from_the_leaving_atom": 90}, {"atoms": "Si2–O7", "group": "OH", "length_ang": 1.813, "bond_order": 0.49, "charge": -0.81, "hydrogen_bonds_accepted": 1, "angle_from_the_leaving_atom": 92}, {"atoms": "Si2–H11", "group": "H", "length_ang": 1.484, "bond_order": 0.87, "charge": -0.21, "angle_from_the_leaving_atom": 121}, {"atoms": "Si2–H12", "group": "H", "length_ang": 1.481, "bond_order": 0.86, "charge": -0.21, "angle_from_the_leaving_atom": 119}]}, {"point": "saddle 6", "what": "Between the two ends of its descents, H18 moves from O6 to N3 and H20 moves from F5 to O6.", "unstable_mode_per_cm": "970i", "that_mode_mostly_changes": ["N3–H18", "O6–H18", "F5–H20", "O6–H20"], "free_energy_at_25_C_kJ_per_mol": {"ωB97M-V": 15.9, "PBE0-D3(BJ)": 5.6, "r²SCAN-D4": -1.4, "LC-ωPBE-D3(BJ)": 6.8, "CCSD(T)": 22.0, "ωB97M-V in C-PCM": 22.4}, "energy_without_thermal_terms_by_ωB97M-V_kJ_per_mol": -40.6, "centre": "Si2", "centre's_charge": 1.27, "centre's_neighbours": [{"atoms": "Si2–N3", "group": "NH(Si), which leaves", "length_ang": 1.888, "bond_order": 0.56, "charge": -1.09, "hydrogen_bonds_accepted": 1}, {"atoms": "Si2–N1", "group": "NH₃", "length_ang": 2.046, "bond_order": 0.4, "charge": -0.76, "hydrogen_bonds_accepted": 0, "angle_from_the_leaving_atom": 177}, {"atoms": "Si2–O7", "group": "OH", "length_ang": 1.686, "bond_order": 0.7, "charge": -0.88, "hydrogen_bonds_accepted": 1, "angle_from_the_leaving_atom": 95}, {"atoms": "Si2–H11", "group": "H", "length_ang": 1.486, "bond_order": 0.84, "charge": -0.22, "angle_from_the_leaving_atom": 92}, {"atoms": "Si2–H12", "group": "H", "length_ang": 1.483, "bond_order": 0.86, "charge": -0.21, "angle_from_the_leaving_atom": 96}], "other_changing_bonds": [{"atoms": "N3–H18", "length_ang": 1.378, "bond_order": 0.36}, {"atoms": "F5–H20", "length_ang": 1.193, "bond_order": 0.36}, {"atoms": "O6–H18", "length_ang": 1.157, "bond_order": 0.48}, {"atoms": "O6–H20", "length_ang": 1.16, "bond_order": 0.48}]}, {"point": "intermediate 5", "what": "an adduct", "molecules": "Si₂H₁₁N₂O⁺ + F⁻ + 2 H₂O", "free_energy_at_25_C_kJ_per_mol": {"ωB97M-V": -28.9, "PBE0-D3(BJ)": -30.4, "r²SCAN-D4": -36.0, "LC-ωPBE-D3(BJ)": -33.6, "CCSD(T)": -24.2, "ωB97M-V in C-PCM": -23.7}, "energy_without_thermal_terms_by_ωB97M-V_kJ_per_mol": -99.4, "centre": "Si2", "centre's_charge": 1.29, "centre's_neighbours": [{"atoms": "Si2–N3", "group": "NH₂(Si), which leaves", "length_ang": 2.013, "bond_order": 0.44, "charge": -0.95, "hydrogen_bonds_accepted": 0}, {"atoms": "Si2–N1", "group": "NH₃", "length_ang": 1.993, "bond_order": 0.43, "charge": -0.76, "hydrogen_bonds_accepted": 0, "angle_from_the_leaving_atom": 177}, {"atoms": "Si2–O7", "group": "OH", "length_ang": 1.645, "bond_order": 0.79, "charge": -0.94, "hydrogen_bonds_accepted": 0, "angle_from_the_leaving_atom": 95}, {"atoms": "Si2–H11", "group": "H", "length_ang": 1.483, "bond_order": 0.85, "charge": -0.22, "angle_from_the_leaving_atom": 89}, {"atoms": "Si2–H12", "group": "H", "length_ang": 1.48, "bond_order": 0.85, "charge": -0.22, "angle_from_the_leaving_atom": 89}]}, {"point": "saddle 7", "what": "Between the two ends of its descents, Si2–F5 forms.", "unstable_mode_per_cm": "150i", "that_mode_mostly_changes": ["Si2–F5"], "free_energy_at_25_C_kJ_per_mol": {"ωB97M-V": 0.1, "PBE0-D3(BJ)": 5.0, "r²SCAN-D4": -2.9, "LC-ωPBE-D3(BJ)": -0.4, "CCSD(T)": 8.2, "ωB97M-V in C-PCM": 4.9}, "energy_without_thermal_terms_by_ωB97M-V_kJ_per_mol": -74.4, "centre": "Si2", "centre's_charge": 1.26, "centre's_neighbours": [{"atoms": "Si2–N3", "group": "NH₂(Si), which leaves", "length_ang": 2.022, "bond_order": 0.42, "charge": -0.93, "hydrogen_bonds_accepted": 0}, {"atoms": "Si2–N1", "group": "NH₃", "length_ang": 1.973, "bond_order": 0.46, "charge": -0.76, "hydrogen_bonds_accepted": 0, "angle_from_the_leaving_atom": 174}, {"atoms": "Si2–F5", "group": "F", "length_ang": 2.38, "bond_order": 0.15, "charge": -0.68, "hydrogen_bonds_accepted": 2, "angle_from_the_leaving_atom": 87}, {"atoms": "Si2–O8", "group": "OH", "length_ang": 1.694, "bond_order": 0.67, "charge": -0.92, "hydrogen_bonds_accepted": 0, "angle_from_the_leaving_atom": 90}, {"atoms": "Si2–H11", "group": "H", "length_ang": 1.488, "bond_order": 0.86, "charge": -0.23, "angle_from_the_leaving_atom": 92}, {"atoms": "Si2–H12", "group": "H", "length_ang": 1.482, "bond_order": 0.85, "charge": -0.22, "angle_from_the_leaving_atom": 87}]}, "intermediate 2", "saddle 3", "the products' complex"]}, "a_third_path": {"mechanism": "associative: the centre takes a new group, and the bond breaks afterwards", "points": ["the reactants' complex", {"point": "saddle 8", "what": "Between the two ends of its descents, Si2–O7 forms and H21 moves from O7 to F5.", "unstable_mode_per_cm": "60i", "that_mode_mostly_changes": ["Si2–O7"], "free_energy_at_25_C_kJ_per_mol": {"ωB97M-V": 36.6, "PBE0-D3(BJ)": 35.0, "r²SCAN-D4": 35.2, "LC-ωPBE-D3(BJ)": 32.1, "CCSD(T)": 43.7, "ωB97M-V in C-PCM": 41.0}, "energy_without_thermal_terms_by_ωB97M-V_kJ_per_mol": -22.5, "centre": "Si2", "centre's_charge": 1.23, "centre's_neighbours": [{"atoms": "Si2–N3", "group": "NH(Si), which leaves", "length_ang": 1.695, "bond_order": 0.89, "charge": -1.19, "hydrogen_bonds_accepted": 0}, {"atoms": "Si2–N1", "group": "NH₃", "length_ang": 1.859, "bond_order": 0.57, "charge": -0.79, "hydrogen_bonds_accepted": 0, "angle_from_the_leaving_atom": 106}, {"atoms": "Si2–O7", "group": "OH₂", "length_ang": 3.156, "bond_order": 0.04, "charge": -0.85, "hydrogen_bonds_accepted": 0, "angle_from_the_leaving_atom": 81}, {"atoms": "Si2–H11", "group": "H", "length_ang": 1.467, "bond_order": 0.92, "charge": -0.14, "angle_from_the_leaving_atom": 116}, {"atoms": "Si2–H12", "group": "H", "length_ang": 1.471, "bond_order": 0.93, "charge": -0.14, "angle_from_the_leaving_atom": 113}]}, "intermediate 4", "saddle 6", "intermediate 5", "saddle 7", "intermediate 2", "saddle 3", "the products' complex"]}, "net_reaction": {"about": "That bond's reaction with the neutral reagent, between separate molecules in the continuum with no explicit water, each at 1 mol/L but for water, which is pure. Against eight measured equilibria, ωB97M-V's net reactions are 28 kJ/mol (109%) too favourable for the four in which HF replaces a borate's OH, and 6 (47%) off on average for the rest. Against the NBS tables (Wagman et al., J. Phys. Chem. Ref. Data 11, Suppl. 2, 1982), ωB97M-V in SMD hydrates a lone HF 14 kJ/mol (43%) too weakly, and a water 4 kJ/mol (16%) too strongly, which by itself makes the side with HF too high.", "smiles": "F + N[SiH2]N[SiH3] >> N[SiH2]F + N[SiH3]", "free_energy_at_25_C_kJ_per_mol": {"ωB97M-V": -79.4, "PBE0-D3(BJ)": -74.0, "r²SCAN-D4": -81.6, "LC-ωPBE-D3(BJ)": -75.0, "CCSD(T)": -76.8, "ωB97M-V in C-PCM": -80.1}, "energy_without_thermal_terms_by_ωB97M-V_kJ_per_mol": -75.1}, "other_saddles_or_held_points": {"about": "These are the structures' own B3LYP-D4 energies, with no thermal terms, above the reactants' complex. None is on the paths above.", "list": [{"between": ["intermediate 1", "an adduct"], "is_a_saddle": true, "energy_kJ_per_mol": 17.3, "changing_bonds_ang": ["Si–O 2.36"]}]}, "starts_in_the_search": 9710, "series": ["Si–NHSiH₃, with NH₂ or H on the centre, in which what changes is the number of H groups on the centre", "SiH₂(NH₂)–NHSiH₃ with each etchant"], "structures_ang": {"the separate cluster": ["N -1.496 0.924 0.616", "Si -0.442 -0.297 1.202", "N 0.944 -0.371 0.175", "Si 0.992 -0.243 -1.549", "H -1.202 1.899 0.581", "H -2.500 0.853 0.778", "H 0.100 -0.113 2.577", "H -1.268 -1.534 1.195", "H 1.845 -0.466 0.645", "H 2.218 -0.917 -2.048", "H -0.207 -0.897 -2.131", "H 1.016 1.162 -2.040"], "the reactants' complex": ["N -0.398 1.726 -0.552", "Si -1.753 0.852 0.310", "N -1.218 -0.703 0.728", "Si -0.541 -1.289 2.212", "F 0.497 0.081 -2.387", "O 2.471 -0.487 -0.793", "O 2.009 1.546 0.972", "O -0.880 -2.075 -1.903", "H -0.058 1.138 -1.379", "H 0.437 1.830 0.069", "H -2.049 1.662 1.505", "H -2.845 0.843 -0.680", "H -1.167 -1.350 -0.077", "H -0.646 -0.199 3.211", "H -1.278 -2.483 2.700", "H 0.885 -1.672 2.052", "H -0.656 2.658 -0.900", "H 1.754 -0.293 -1.461", "H 3.305 -0.425 -1.281", "H 1.915 1.183 1.865", "H 2.265 0.776 0.402", "H -0.370 -1.258 -2.162", "H -1.678 -2.061 -2.451"], "saddle 1": ["N 1.912 0.570 0.532", "Si 1.555 -1.112 -0.124", "N 0.326 -1.130 -1.297", "Si -1.411 -1.212 -1.177", "F -0.578 -0.011 1.172", "O -1.149 2.379 0.381", "O -1.533 -1.644 2.933", "O 1.046 2.611 -1.224", "H 2.855 0.677 0.925", "H 1.766 1.318 -0.190", "H 1.338 -1.944 1.067", "H 2.827 -1.456 -0.796", "H 0.675 -1.205 -2.254", "H -1.853 -2.097 -0.078", "H -2.101 0.096 -1.106", "H -1.840 -1.840 -2.459", "H 1.208 0.753 1.265", "H -0.990 1.441 0.693", "H -1.994 2.347 -0.091", "H -1.912 -2.373 2.421", "H -1.172 -1.018 2.243", "H 0.842 2.261 -2.105", "H 0.185 2.590 -0.732"], "intermediate 1": ["N 0.803 -0.368 1.886", "Si 1.029 1.375 0.847", "N 0.648 0.535 -0.641", "Si 0.994 1.144 -2.231", "F 1.231 2.878 0.010", "O -1.848 -1.681 1.067", "O 0.238 -2.559 -0.540", "O -2.259 0.466 -0.570", "H 1.485 -1.085 1.618", "H -0.128 -0.796 1.791", "H 2.414 1.402 1.382", "H -0.068 1.908 1.693", "H 0.606 -0.490 -0.605", "H 0.103 2.270 -2.605", "H 0.746 0.025 -3.177", "H 2.400 1.592 -2.412", "H 0.949 -0.190 2.884", "H -1.281 0.593 -0.623", "H -2.165 -0.917 0.525", "H -0.559 -2.355 0.000", "H -0.109 -2.815 -1.407", "H -2.596 1.279 -0.162", "H -2.633 -2.211 1.271"], "saddle 2": ["N 2.183 1.927 -1.447", "Si 1.293 0.337 -0.585", "N 0.320 -1.111 0.198", "Si 0.247 -1.176 1.954", "F 2.824 -0.368 -0.367", "O -3.761 -0.999 1.271", "O -1.977 -0.716 -0.729", "O -0.486 1.332 -0.942", "H 2.810 2.419 -0.803", "H 1.497 2.613 -1.777", "H 1.295 1.116 0.694", "H 1.057 -0.196 -1.959", "H -0.862 -1.023 -0.273", "H 1.588 -1.061 2.576", "H -0.362 -2.464 2.371", "H -0.606 -0.059 2.422", "H 2.742 1.653 -2.261", "H -3.110 -0.901 0.523", "H 0.683 -1.988 -0.191", "H -2.136 -1.236 -1.531", "H -1.226 0.622 -0.961", "H -3.287 -0.673 2.051", "H -0.726 1.952 -0.233"], "intermediate 2": ["N 1.575 -1.526 -1.319", "Si -0.059 -0.776 -0.467", "N -1.777 -0.106 0.418", "Si -2.774 0.951 -0.622", "F -0.919 -2.227 -0.908", "O -0.143 1.706 2.346", "O 0.811 0.724 0.013", "O 3.409 0.263 0.636", "H 2.424 -1.236 -0.819", "H 1.686 -1.231 -2.295", "H -0.488 -0.141 -1.766", "H 0.343 -1.389 0.843", "H -2.298 -0.938 0.715", "H -3.230 0.153 -1.778", "H -3.941 1.436 0.152", "H -1.935 2.092 -1.039", "H 2.457 0.487 0.471", "H -1.500 0.380 1.283", "H 0.303 1.240 3.068", "H 0.775 1.420 -0.661", "H 1.556 -2.550 -1.319", "H 3.421 -0.117 1.527", "H 0.304 1.384 1.520"], "saddle 3": ["N -0.380 1.007 0.630", "Si -0.090 -0.530 -0.656", "N -1.632 -1.872 0.726", "Si -0.830 -2.650 2.076", "F 0.092 -1.896 -1.677", "O 2.882 1.969 -0.213", "O 0.954 0.519 -1.562", "O -0.022 3.016 -2.236", "H 0.487 1.287 1.099", "H -1.054 0.778 1.366", "H -1.428 -0.206 -1.210", "H 0.835 -1.090 0.361", "H -2.405 -1.250 0.980", "H -1.748 -3.465 2.914", "H -0.239 -1.587 2.922", "H 0.225 -3.531 1.528", "H -0.740 1.838 0.149", "H -1.990 -2.515 0.015", "H 2.571 2.883 -0.281", "H 1.346 0.095 -2.340", "H 2.209 1.445 -0.709", "H 0.337 2.123 -2.021", "H 0.622 3.632 -1.858"], "the products' complex": ["N -0.723 -2.413 1.406", "Si -0.146 -2.207 -0.545", "N -0.427 1.494 0.887", "Si -2.003 1.549 0.152", "F 0.314 -2.059 -2.191", "O 2.393 0.490 -1.698", "O 0.931 -1.068 0.025", "O 1.428 2.858 -0.702", "H -1.098 -1.545 1.801", "H 0.051 -2.703 2.012", "H -1.548 -1.800 -0.811", "H 0.210 -3.646 -0.487", "H 0.063 0.595 0.802", "H -2.534 2.924 0.310", "H -2.993 0.599 0.731", "H -1.842 1.226 -1.286", "H -1.457 -3.123 1.502", "H -0.374 1.811 1.858", "H 3.347 0.427 -1.542", "H 1.469 -0.589 -0.652", "H 2.134 1.385 -1.359", "H 2.046 3.342 -0.134", "H 0.760 2.454 -0.079"], "saddle 4": ["N -1.942 -1.075 0.542", "Si -1.080 -0.094 -0.792", "N 0.550 -0.552 -0.639", "Si 1.314 -2.091 -0.813", "F 1.722 1.977 -0.620", "O 0.939 2.070 1.819", "O 0.003 1.771 -2.548", "O -0.620 0.036 2.773", "H -1.533 -0.779 1.463", "H -1.822 -2.093 0.459", "H -1.386 1.265 -0.337", "H -1.803 -0.535 -1.997", "H 1.172 0.276 -0.577", "H 0.241 -3.116 -0.872", "H 2.206 -2.381 0.339", "H 2.133 -2.183 -2.050", "H -2.956 -0.904 0.580", "H 1.232 2.062 0.856", "H 0.513 2.930 1.951", "H 0.452 1.318 -3.276", "H 0.715 1.923 -1.861", "H -0.004 -0.588 3.186", "H -0.046 0.763 2.415"], "intermediate 3": ["N 3.318 0.047 1.069", "Si 1.432 -0.118 0.310", "N 1.043 1.459 0.917", "Si -0.432 2.333 0.685", "F -0.777 -0.595 -2.690", "O -2.256 -1.735 0.580", "O -0.233 -0.313 -0.416", "O -2.875 -2.076 -2.069", "H 3.855 -0.802 0.862", "H 3.337 0.161 2.089", "H 1.277 -1.317 1.169", "H 2.066 -0.286 -1.020", "H 1.754 1.963 1.445", "H -0.742 2.611 -0.742", "H -1.619 1.667 1.280", "H -0.255 3.640 1.373", "H 3.848 0.830 0.672", "H -0.944 -0.813 0.078", "H -2.920 -1.190 1.030", "H -2.128 -1.509 -2.393", "H -0.452 -0.426 -1.515", "H -2.617 -1.889 -0.330", "H -3.682 -1.640 -2.382"], "saddle 5": ["N 3.092 -0.972 1.035", "Si 1.085 -0.524 0.523", "N 1.447 1.148 0.834", "Si 0.306 2.444 0.892", "F -2.528 -1.859 0.483", "O -1.521 0.316 -2.127", "O -0.589 -0.164 0.125", "O -3.331 -1.238 -1.716", "H 3.252 -1.978 0.935", "H 3.327 -0.732 2.003", "H 0.765 -1.478 1.619", "H 1.456 -1.125 -0.787", "H 2.406 1.415 1.046", "H -0.367 2.720 -0.404", "H -0.758 2.263 1.915", "H 1.075 3.665 1.260", "H 3.781 -0.506 0.436", "H -1.042 0.198 -1.183", "H -2.424 -0.407 -2.015", "H -3.024 -1.570 -0.755", "H -1.277 -0.844 0.371", "H -1.849 1.229 -2.174", "H -3.282 -2.001 -2.314"], "intermediate 4": ["N 0.547 -2.349 1.705", "Si 0.952 -0.458 1.029", "N 0.565 -0.971 -0.596", "Si 0.924 -0.080 -2.046", "F -0.246 3.023 0.526", "O -2.688 2.141 -0.276", "O 1.301 1.233 0.479", "O -2.432 -0.635 -0.499", "H 0.661 -2.388 2.723", "H 1.168 -3.067 1.315", "H 2.312 -0.642 1.591", "H -0.143 -0.008 1.919", "H 0.428 -1.970 -0.754", "H 0.074 1.125 -2.198", "H 0.628 -0.999 -3.177", "H 2.346 0.336 -2.158", "H -0.415 -2.650 1.510", "H -1.464 -0.772 -0.532", "H -2.861 2.538 -1.143", "H 2.221 1.534 0.511", "H 0.461 2.226 0.508", "H -2.533 0.341 -0.428", "H -1.809 2.491 -0.009"], "saddle 6": ["N -0.306 -2.837 -0.339", "Si 0.288 -1.048 0.456", "N 0.810 0.647 1.106", "Si 2.479 1.110 0.793", "F -1.281 1.868 -2.128", "O -0.738 2.383 0.102", "O -1.362 -0.798 0.692", "O -2.654 -0.431 -1.840", "H 0.507 -3.390 -0.628", "H -0.898 -2.724 -1.168", "H 0.928 -0.799 -0.863", "H 1.036 -1.837 1.464", "H 0.612 0.720 2.112", "H 2.868 2.194 1.726", "H 2.576 1.593 -0.604", "H 3.408 -0.037 0.966", "H -0.834 -3.411 0.326", "H -0.005 1.611 0.555", "H -0.326 3.260 0.144", "H -0.989 2.144 -1.005", "H -1.607 0.043 1.105", "H -2.332 -0.673 -0.949", "H -2.179 0.413 -2.021"], "intermediate 5": ["N 0.977 -2.910 -1.019", "Si 0.648 -1.067 -0.333", "N 0.421 0.809 0.359", "Si 1.943 1.686 0.706", "F -2.803 0.367 -0.061", "O -1.551 2.242 -1.342", "O -0.949 -1.277 -0.669", "O -1.817 0.728 2.316", "H 1.970 -3.161 -0.968", "H 0.696 -3.016 -2.000", "H 1.588 -0.552 -1.357", "H 1.207 -1.470 0.978", "H -0.187 0.770 1.200", "H 2.884 0.730 1.326", "H 1.658 2.808 1.626", "H 2.465 2.181 -0.584", "H 0.463 -3.622 -0.489", "H -0.136 1.353 -0.329", "H -1.516 1.991 -2.277", "H -2.128 1.553 -0.909", "H -1.655 -0.607 -0.422", "H -2.287 0.572 1.450", "H -1.891 -0.109 2.798"], "saddle 7": ["N -1.339 -0.077 -2.148", "Si 0.239 -0.218 -0.972", "N 1.781 -0.183 0.335", "Si 2.233 -1.748 1.084", "F -1.061 0.844 0.715", "O -3.257 1.539 -0.441", "O 0.686 1.665 2.411", "O -0.467 -1.500 -0.119", "H -1.117 0.443 -3.004", "H -2.120 0.423 -1.692", "H 1.045 -0.938 -1.996", "H 0.473 1.231 -1.174", "H 1.549 0.506 1.076", "H 2.230 -2.791 0.039", "H 1.280 -2.034 2.172", "H 3.601 -1.610 1.641", "H -1.698 -0.993 -2.436", "H -2.456 1.309 0.106", "H 2.574 0.233 -0.169", "H -0.067 1.442 1.796", "H 0.890 2.596 2.238", "H -3.981 1.019 -0.063", "H -1.017 -1.157 0.604"], "saddle 8": ["N -2.086 -0.931 0.958", "Si -1.220 -0.204 -0.517", "N 0.365 -0.803 -0.479", "Si 1.117 -2.027 -1.447", "F 1.244 2.778 -0.531", "O 1.547 1.183 1.368", "O 0.090 1.769 -2.604", "O -0.468 0.250 2.937", "H -1.592 -0.577 1.817", "H -2.057 -1.959 0.983", "H -1.373 1.224 -0.219", "H -1.985 -0.695 -1.674", "H 0.985 -0.288 0.166", "H 1.762 -3.059 -0.596", "H 2.161 -1.458 -2.337", "H 0.058 -2.655 -2.272", "H -3.074 -0.654 1.035", "H 2.430 1.313 1.743", "H 1.445 1.868 0.615", "H 0.716 1.133 -2.978", "H 0.555 2.145 -1.797", "H 0.275 0.662 2.424", "H -0.895 0.986 3.403"]}, "run_times": ["search by a learned potential (OrbMol-v2) plus a model of solvation, 3 runs (11 to 23 atoms): 89 to 1,367 s each on 16 vCPUs (AMD EPYC).", "convergence of saddles, with the descents to their ends, by B3LYP-D4 in C-PCM water, in PySCF, 9 runs (23 atoms): 158 to 526 s each on 8 vCPUs (AMD EPYC, Intel Xeon).", "relaxation of the lowest candidates by B3LYP-D4 in C-PCM water, in PySCF, 7 runs (23 atoms): 174 to 390 s each on 8 vCPUs (AMD EPYC, Intel Xeon).", "vibrations by B3LYP-D4 in C-PCM water, in PySCF, 15 runs (23 atoms): 355 to 574 s each on 16 vCPUs (AMD EPYC, Intel Xeon).", "def2-TZVPD single points in PySCF, in four functionals in SMD water, and in ωB97M-V also in C-PCM and a vacuum, 22 runs (2 to 23 atoms): 11 to 576 s each on 4 vCPUs (AMD EPYC, Intel Xeon).", "relaxation of the lowest candidates by B3LYP-D4 in C-PCM water, in PySCF, 5 runs (2 to 12 atoms): 12 to 159 s each on 4 vCPUs (AMD EPYC).", "vibrations by B3LYP-D4 in C-PCM water, in PySCF, 5 runs (2 to 12 atoms): 7 to 194 s each on 4 vCPUs (AMD EPYC, Intel Xeon).", "search by a learned potential (OrbMol-v2) plus a model of solvation, 3 runs (2 to 7 atoms): 11 to 27 s each on 4 vCPUs (AMD EPYC)."]}